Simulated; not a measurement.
{"formula": "C10H12Cl2N4O2Zn", "space_group": "P-1", "property": "electric field gradients and quadrupole couplings", "method": {"name": "r²SCAN+rVV10", "program": "dft", "known_error": "In our tests on 74 crystals, 83 quadrupole couplings of various elements lay typically 10% from the measured ones, and within 25% four times in five, though small ones can be far off."}, "notes": ["The gradients are for atoms at rest. Vzz is the tensor's principal value of largest size. A coupling is the size of eQVzz/h, for the isotope's tabulated quadrupole moment Q (Stone, IAEA, INDC(NDS)-0833, 2021). A site's number counts its element's sites in the structure's order.", "Our tests had no ²H, and no ¹⁴N in a molecule. Where water or a CH₃, NH₃ or NH₄ group turns, a measured coupling is an average, and can be far smaller.", "The remaining notes are on the crystal's structure and ground state.", "In a crystal of molecules, the gap in r²SCAN+rVV10 was typically 35 to 45% narrower than by G₀W₀ in our tests."], "caution": "Some of these results are doubtful; see the notes after them.", "structure": {"cell": {"a": 7.158, "b": 9.489, "c": 11.224, "alpha": 107.42, "beta": 107.78, "gamma": 103.19}, "sites": [["Zn", "2i", 0.0706, 0.3642, 0.3691], ["C", "2i", 0.0578, 0.3224, 0.9387], ["C", "2i", 0.0839, 0.2042, 0.9844], ["C", "2i", 0.1755, 0.0121, 0.3888], ["C", "2i", 0.1792, 0.375, 0.8743], ["C", "2i", 0.2313, 0.1372, 0.9649], ["C", "2i", 0.3063, 0.108, 0.3405], ["C", "2i", 0.3248, 0.3051, 0.8519], ["C", "2i", 0.3493, 0.1861, 0.8976], ["C", "2i", 0.4021, 0.4527, 0.294], ["C", "2i", 0.4554, 0.3472, 0.7791], ["O", "2i", 0.4164, 0.3145, 0.292], ["O", "2i", 0.4535, 0.738, 0.2647], ["N", "2i", 0.2748, 0.2383, 0.3395], ["N", "2i", 0.2839, 0.5114, 0.3428], ["N", "2i", 0.4484, 0.0596, 0.3043], ["N", "2i", 0.4756, 0.4883, 0.7651], ["H", "2i", -0.009, 0.1676, 0.0373], ["H", "2i", 0.0604, 0.6283, 0.0479], ["H", "2i", 0.0428, 0.0485, 0.3912], ["H", "2i", 0.1203, 0.8874, 0.3232], ["H", "2i", 0.1547, 0.4664, 0.8387], ["H", "2i", 0.257, 0.0478, 1.0025], ["H", "2i", 0.2708, 1.0281, 0.4919], ["H", "2i", 0.2896, 0.6172, 0.3379], ["H", "2i", 0.3919, 0.5552, 0.7951], ["H", "2i", 0.4654, 0.1351, 0.8835], ["H", "2i", 0.4557, 0.9527, 0.2998], ["H", "2i", 0.4521, 0.8737, 0.722], ["Cl", "2i", 0.0003, 0.33, 0.5392], ["Cl", "2i", 0.2333, 0.7479, 0.8212]], "relaxed_in": "r²SCAN+rVV10", "starting_structure": "a measured one from the Crystallography Open Database"}, "values": {"sites": {"Zn": {"Vzz_1e21_V_per_m2": -7.17, "asymmetry": 0.85, "isotope": "67Zn", "quadrupole_coupling_size_MHz": 21.2, "highest_NQR_line_MHz": 5.73}, "C1": {"Vzz_1e21_V_per_m2": 3.03, "asymmetry": 0.08}, "C2": {"Vzz_1e21_V_per_m2": 3.61, "asymmetry": 0.03}, "C3": {"Vzz_1e21_V_per_m2": 1.44, "asymmetry": 0.33}, "C4": {"Vzz_1e21_V_per_m2": 3.18, "asymmetry": 0.16}, "C5": {"Vzz_1e21_V_per_m2": 3.25, "asymmetry": 0.04}, "C6": {"Vzz_1e21_V_per_m2": 3.2, "asymmetry": 0.68}, "C7": {"Vzz_1e21_V_per_m2": 1.91, "asymmetry": 0.92}, "C8": {"Vzz_1e21_V_per_m2": 3.45, "asymmetry": 0.15}, "C9": {"Vzz_1e21_V_per_m2": -2.29, "asymmetry": 0.3}, "C10": {"Vzz_1e21_V_per_m2": 3.49, "asymmetry": 0.79}, "O1": {"Vzz_1e21_V_per_m2": 18.6, "asymmetry": 0.7, "isotope": "17O", "quadrupole_coupling_size_MHz": 11.5, "highest_NQR_line_MHz": 3.21}, "O2": {"Vzz_1e21_V_per_m2": -15.1, "asymmetry": 0.24, "isotope": "17O", "quadrupole_coupling_size_MHz": 9.38, "highest_NQR_line_MHz": 2.78}, "N1": {"Vzz_1e21_V_per_m2": 13.9, "asymmetry": 0.18, "isotope": "14N", "quadrupole_coupling_size_MHz": 6.87, "highest_NQR_line_MHz": 5.46}, "N2": {"Vzz_1e21_V_per_m2": 3.91, "asymmetry": 0.6, "isotope": "14N", "quadrupole_coupling_size_MHz": 1.93, "highest_NQR_line_MHz": 1.74}, "N3": {"Vzz_1e21_V_per_m2": -7.03, "asymmetry": 0.36, "isotope": "14N", "quadrupole_coupling_size_MHz": 3.48, "highest_NQR_line_MHz": 2.92}, "N4": {"Vzz_1e21_V_per_m2": -7.38, "asymmetry": 0.42, "isotope": "14N", "quadrupole_coupling_size_MHz": 3.65, "highest_NQR_line_MHz": 3.12}, "H1": {"Vzz_1e21_V_per_m2": 2.81, "asymmetry": 0.04, "isotope": "2H", "quadrupole_coupling_size_MHz": 0.194, "highest_NQR_line_MHz": 0.147}, "H2": {"Vzz_1e21_V_per_m2": 2.88, "asymmetry": 0.06, "isotope": "2H", "quadrupole_coupling_size_MHz": 0.199, "highest_NQR_line_MHz": 0.152}, "H3": {"Vzz_1e21_V_per_m2": 2.8, "asymmetry": 0.06, "isotope": "2H", "quadrupole_coupling_size_MHz": 0.193, "highest_NQR_line_MHz": 0.148}, "H4": {"Vzz_1e21_V_per_m2": 2.78, "asymmetry": 0.04, "isotope": "2H", "quadrupole_coupling_size_MHz": 0.192, "highest_NQR_line_MHz": 0.146}, "H5": {"Vzz_1e21_V_per_m2": 2.76, "asymmetry": 0.1, "isotope": "2H", "quadrupole_coupling_size_MHz": 0.191, "highest_NQR_line_MHz": 0.148}, "H6": {"Vzz_1e21_V_per_m2": 2.89, "asymmetry": 0.06, "isotope": "2H", "quadrupole_coupling_size_MHz": 0.2, "highest_NQR_line_MHz": 0.153}, "H7": {"Vzz_1e21_V_per_m2": 2.79, "asymmetry": 0.04, "isotope": "2H", "quadrupole_coupling_size_MHz": 0.193, "highest_NQR_line_MHz": 0.147}, "H8": {"Vzz_1e21_V_per_m2": 3.46, "asymmetry": 0.06, "isotope": "2H", "quadrupole_coupling_size_MHz": 0.239, "highest_NQR_line_MHz": 0.183}, "H9": {"Vzz_1e21_V_per_m2": 3.09, "asymmetry": 0.21, "isotope": "2H", "quadrupole_coupling_size_MHz": 0.214, "highest_NQR_line_MHz": 0.172}, "H10": {"Vzz_1e21_V_per_m2": 2.9, "asymmetry": 0.04, "isotope": "2H", "quadrupole_coupling_size_MHz": 0.201, "highest_NQR_line_MHz": 0.153}, "H11": {"Vzz_1e21_V_per_m2": 3.29, "asymmetry": 0.19, "isotope": "2H", "quadrupole_coupling_size_MHz": 0.228, "highest_NQR_line_MHz": 0.181}, "H12": {"Vzz_1e21_V_per_m2": 3.38, "asymmetry": 0.18, "isotope": "2H", "quadrupole_coupling_size_MHz": 0.233, "highest_NQR_line_MHz": 0.185}, "Cl1": {"Vzz_1e21_V_per_m2": 11.3, "asymmetry": 0.31, "Vzz_axis": "towards a neighbouring Zn", "isotope": "35Cl", "quadrupole_coupling_size_MHz": 22.2, "highest_NQR_line_MHz": 11.3}, "Cl2": {"Vzz_1e21_V_per_m2": 8.81, "asymmetry": 0.24, "Vzz_axis": "towards a neighbouring Zn", "isotope": "35Cl", "quadrupole_coupling_size_MHz": 17.4, "highest_NQR_line_MHz": 8.79}}}, "ground_state": {"method": "r²SCAN+rVV10", "program": "dft", "energy_above_hull_meV_per_atom": 219, "magnetic_order": "none"}, "notes_on_the_results": {"notes": ["By Löwdin's projections, Cl1's p orbital along the axis of Vzz holds 1.80 electrons, and the two across it 1.96 each on average; Cl2's p orbital along the axis of Vzz holds 1.83 electrons, and the two across it 1.93 each on average. These counts move charge from anions to cations, so they compare only between sites with like neighbours, and to about 0.03 electron. In our tests an imbalance of under 0.2 electron followed the gradient poorly.", "Where the asymmetry is near 1, Vzz's sign and axis say little."]}, "run_times": {"this_property": ["r²SCAN+rVV10 single point with electric field gradients (62 atoms, 60 k-points): 30 s on 16 vCPUs (AMD EPYC).", "r²SCAN+rVV10 single point (62 atoms, 60 k-points): 85 s on 16 vCPUs (Intel Xeon).", "Together these used 31 vCPU-minutes."]}}